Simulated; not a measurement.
{"property": "energy of a planar fault", "host": "AlAs", "host_structure": "zinc-blende", "fault": "antiphase boundary on (1 1 0)", "condition": "+2% of biaxial strain", "series": ["The antiphase boundary on (1 1 0) in zinc-blende AlAs, by biaxial strain"], "definition": "The energy is the excess over the perfect crystal, for each unit of the fault's area. The two elements change places across the boundary, so that as built like atoms bond, as many of each. As it relaxed, its two sides moved 0.4 Å sideways from the ideal structure's. The strain lies in the fault's plane, and the crystal is free along the normal.", "method": "r²SCAN, with plane waves and PAW, in a periodic cell of 60 atoms with no vacuum, and two boundaries in its 60 Å. Its structure was searched for in the unstrained neutral crystal. The learned potential PET-MAD relaxed 4 shaken starts, and 4 in cells doubled in the plane. r²SCAN relaxed the ideal structure, the potential's lowest and a shake of the best, with the atoms and the cell's third vector free. No atom was added or removed. The best was then shaken and relaxed again with the biaxial strain, so a quite different form that this favours would be missed. The plane waves faded out smoothly about a cutoff of 390 eV, with Gaussian smearing of 0.01 eV, and energies are taken to zero width. It was relaxed on 7×5×1 k-points, and its energy is on 11×8×1. The DFT code's search for lower electronic states ran on each final structure, and included magnetic ones. HSE06, PBEsol and LDA repeated it as single points on r²SCAN's structures, at 300, 300 and 300 eV. The structures were scaled by 0.999 for PBEsol and 0.991 for LDA, which brings the pure host to that functional's own volume. HSE06 took the coarser mesh, and its energies add r²SCAN's change from that to the finer one. TASK gave band edges alone. There is no spin–orbit coupling, and no vibration or temperature. Neighbours are listed out to 3.00 Å, or to 1.22 times the nearest one's distance if that is more.", "known_errors": "Boundaries of this sort haven't been checked against measurements. Cells half as long again moved 14 faults' energies by 1.2 mJ/m² (0.5%) on average, and at most by 9 (2.5%). A search with about three times the starts changed none of 19 boundaries drawn at random. The effect of strain or of carriers hasn't been checked against measurements.", "fault_energy_mJ_per_m2": {"r2SCAN": 912, "HSE06": 866, "PBEsol": 795, "LDA": 827}, "agreement": "The methods agree on the sign. They span 117, or 14% of their mean size.", "band_edges": {"about": "These are one-electron levels of the repeated cell, with no exciton. Each shift is from the perfect crystal's edge, aligned by the atoms' potentials midway between faults, and a narrowing over the gap means that the bands overlap. r²SCAN looked for the edges at the crystal's valleys and along lines of the plane's zone, and the other functionals took its best k-points, which are in the cell's first two reciprocal vectors. A share is a level's within 4 Å of a fault's middle, where 27% of the atoms lie. A level that the fault binds weakly or repels depends on the faults' spacing. A shift away from the gap comes from the repetition, and a lone fault has none. Against 12 measured falls of an exciton's energy at stacking faults, HSE06's narrowing had a median error of 23% (0.03 eV). It was within 15% for six of seven faults in 4H-SiC and 78% too large for the (4,1) fault, and 31 to 52% too small in GaN, ZnO and GaAs. Other boundaries' levels weren't checked. Cells half as long again moved five narrowings by 0.02 eV (14%) on average, and more than doubled 3C-SiC's, which is polar.", "HSE06": {"perfect_gap_eV": 1.956, "narrowing_eV": 0.494, "last_filled_level": {"shift_eV": 0.415, "share_near_a_fault": 0.62, "k_in_the_plane": [0.0, 0.0]}, "first_empty_level": {"shift_eV": -0.079, "share_near_a_fault": 0.44, "k_in_the_plane": [0.5, 0.0]}}, "r2SCAN": {"perfect_gap_eV": 1.674, "narrowing_eV": 0.512, "last_filled_level": {"shift_eV": 0.428, "share_near_a_fault": 0.62, "k_in_the_plane": [0.0, 0.0]}, "first_empty_level": {"shift_eV": -0.085, "share_near_a_fault": 0.46, "k_in_the_plane": [0.5, 0.0]}}, "TASK": {"perfect_gap_eV": 2.325, "narrowing_eV": 0.683, "last_filled_level": {"shift_eV": 0.579, "share_near_a_fault": 0.71, "k_in_the_plane": [0.0, 0.0]}, "first_empty_level": {"shift_eV": -0.104, "share_near_a_fault": 0.49, "k_in_the_plane": [0.5, 0.0]}}, "agreement_on_the_narrowing": "The methods agree on the sign. They span 0.189, or 34% of their mean size."}, "at_the_fault_r2SCAN": {"energy_for_each_cell_of_the_plane_meV": 1350.5, "area_of_that_cell_ang2": 23.72, "on_the_coarser_mesh_mJ_per_m2": 912, "expansion_along_the_normal_ang": 0.092, "nearest_inequivalent_atoms": [{"element": "Al", "height_ang": -5.03, "neighbours_ang": "1 As at 2.456, 1 As at 2.468, 2 As at 2.493"}, {"element": "As", "height_ang": -4.99, "neighbours_ang": "2 Al at 2.481, 2 Al at 2.493"}, {"element": "As", "height_ang": -3.06, "neighbours_ang": "1 Al at 2.456, 1 Al at 2.476, 2 Al at 2.486"}, {"element": "Al", "height_ang": -3.01, "neighbours_ang": "1 As at 2.481, 2 As at 2.486, 1 As at 2.500"}, {"element": "As", "height_ang": -1.07, "neighbours_ang": "1 As at 2.471, 1 Al at 2.500, 2 Al at 2.521"}, {"element": "Al", "height_ang": -0.98, "neighbours_ang": "1 As at 2.476, 2 As at 2.521, 1 Al at 2.551"}]}, "perfect_crystal_r2SCAN": {"space_group": "F-43m (216)", "unstrained_cell_to_which_the_indices_refer": {"a_ang": 5.679, "b_ang": 5.679, "c_ang": 5.679, "alpha": 90.0, "beta": 90.0, "gamma": 90.0}, "bulk_modulus_at_fixed_shape_and_sites_GPa": 76, "unstrained_gap_eV": 1.81, "stress_xx_yy_zz_GPa_tension_positive": [3.5, 2.7, 0.0], "atoms": [{"element": "Al", "neighbours_ang": "2 As at 2.472, 2 As at 2.495", "bader_charge_e": 2.08}, {"element": "As", "neighbours_ang": "2 Al at 2.472, 2 Al at 2.495", "bader_charge_e": -2.08}]}, "structure_r2SCAN": {"space_group": "Pmma (51)", "cell_ang": [[4.096, 0.0, 0.0], [0.0, 5.792, 0.0], [0.0, 0.0, 59.785]], "atoms_ang": ["Al 2.047 3.109 0.901", "As -0.001 4.535 0.904", "Al -0.001 0.213 2.893", "As 2.047 1.638 2.885", "Al 2.047 3.109 4.869", "As -0.001 4.535 4.883", "Al -0.001 0.214 6.873", "As 2.047 1.639 6.851", "Al 2.047 3.113 8.830", "As -0.001 4.535 8.870", "Al -0.001 0.240 10.848", "As 2.047 1.648 10.801", "Al 2.047 2.993 12.880", "As -0.001 4.461 12.791", "As -0.001 -0.100 14.934", "Al 2.047 1.367 14.845", "As 2.047 2.712 16.924", "Al -0.001 4.120 16.877", "As -0.001 -0.174 18.855", "Al 2.047 1.248 18.895", "As 2.047 2.722 20.874", "Al -0.001 4.146 20.852", "As -0.001 -0.175 22.842", "Al 2.047 1.251 22.856", "As 2.047 2.722 24.840", "Al -0.001 4.147 24.832", "As -0.001 -0.175 26.821", "Al 2.047 1.251 26.824", "As 2.047 2.722 28.809", "Al -0.001 4.147 28.809", "As -0.001 -0.175 30.797", "Al 2.047 1.251 30.793", "As 2.047 2.722 32.778", "Al -0.001 4.147 32.785", "As -0.001 -0.175 34.775", "Al 2.047 1.251 34.761", "As 2.047 2.722 36.743", "Al -0.001 4.146 36.765", "As -0.001 -0.174 38.762", "Al 2.047 1.248 38.722", "As 2.047 2.712 40.694", "Al -0.001 4.120 40.740", "As -0.001 -0.100 42.683", "Al 2.047 1.367 42.772", "Al 2.047 2.993 44.738", "As -0.001 4.461 44.826", "Al -0.001 0.240 46.770", "As 2.047 1.648 46.816", "Al 2.047 3.113 48.787", "As -0.001 4.535 48.747", "Al -0.001 0.214 50.744", "As 2.047 1.639 50.767", "Al 2.047 3.109 52.748", "As -0.001 4.535 52.735", "Al -0.001 0.213 54.725", "As 2.047 1.638 54.732", "Al 2.047 3.109 56.716", "As -0.001 4.535 56.713", "Al -0.001 0.213 58.701", "As 2.047 1.638 58.701"]}, "run_times": ["r²SCAN relaxation of the perfect crystal, in the DFT code (2 atoms): 7 s on 8 vCPUs (AMD EPYC).", "a search of a boundary's structures on the learned potential PET-MAD (60 atoms): 44 s on 16 vCPUs (AMD EPYC).", "r²SCAN relaxation of a fault, with single points of it and of the perfect crystal, in the DFT code (60 atoms): 628 s on 16 vCPUs (AMD EPYC).", "r²SCAN relaxation of a fault under its strain or carriers, with single points of it and of the perfect crystal, in the DFT code (60 atoms): 384 s on 16 vCPUs (AMD EPYC).", "HSE06 single points on r²SCAN's structures, in the DFT code (60 atoms): 566 s on 16 vCPUs (AMD EPYC).", "PBEsol search for the perfect crystal's volume, in the DFT code (2 atoms): 4 s on 8 vCPUs (AMD EPYC).", "PBEsol single points on r²SCAN's structures, in the DFT code (60 atoms): 235 s on 16 vCPUs (Intel Xeon).", "LDA search for the perfect crystal's volume, in the DFT code (2 atoms): 10 s on 8 vCPUs (Intel Xeon).", "LDA single points on r²SCAN's structures, in the DFT code (60 atoms): 1,108 s on 16 vCPUs (Intel Xeon).", "TASK single points on r²SCAN's structures, in the DFT code (60 atoms): 263 s on 16 vCPUs (AMD EPYC)."]}